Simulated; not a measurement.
{"subject": "Diffusion of one Ti adatom on TiN(111), with a full layer of O in the places of the next N", "series": ["Adatoms on TiN(111), with a full layer of O in the places of the next N, in which the adatom changes"], "substrate": "The cell has Ti₄₈N₃₆O₂₄ and one adatom, in 10.35 × 10.35 Å at 120°, and is 24.7 Å high. The slab was cut from the bulk crystal, with 7 atomic layers, of which 4 are Ti. The lowest 3 are held at the bulk's places. A held layer of O covers its back. Its lattice constants are r²SCAN+rVV10's. The full, ordered layer is an idealised ending. The clean slab was relaxed in each semilocal method, also from one random shake, which found nothing lower by over 0.02 eV.", "method": {"r²SCAN+rVV10": "Plane-wave PAW in the DFT code, with a cutoff of 570 eV (the middle of a smooth one), 3 × 3 k-points centred on Γ, Gaussian smearing of 0.15 eV extrapolated to zero, and a dipole correction. Spin is collinear, with a free moment. Each site and saddle is converged to 0.03 eV/Å on DFT's own forces, and each saddle's DFT curvature along its path is negative or nearly zero, unless a doubt says otherwise. Forces had an SCF tolerance of 1e-6 eV an atom, which is looser than the default. Each energy had the default, and the program's search for lower electronic states.", "rev-vdW-DF2": "Converged in the same way in the same cell, with a cutoff of 510 eV. Its points began at r²SCAN+rVV10's, and it had no search of its own for other sites or paths.", "RPBE": "Converged in the same way in the same cell, with a cutoff of 510 eV. Its points began at r²SCAN+rVV10's, and it had no search of its own for other sites or paths.", "search": "The learned potential PET-MAD-S v1.6.0, corrected to this case's 19 r²SCAN+rVV10 points, proposed the structures. From 6 unlike places it found 2 sites and traced 2 paths between sites. Exchange with the surface's atoms isn't covered. Every energy here is DFT's, but which sites a saddle joins, and the stability of each point in other directions, rest on that corrected potential.", "left_out": "The energies have no zero-point or thermal part, and no spin–orbit coupling. The cell is neutral, and the surface has no defects but those named."}, "known_errors": ["Against 87 measured barriers on flat faces, mostly of metals, r²SCAN+rVV10's median error is 26% (0.08 eV), more often too high than too low, which misses our mark of 20%. Between cases that share an adatom or a substrate and differ by over 0.1 eV, it has the right order in 169 of 186 pairs, with a mean error of 47% of the mean difference. The measurements have errors too, and those of different laboratories sometimes differ severalfold. Only 9 of them aren't on metals (Ge(001), Si(001), TiO2(110), graphene), and there the median error is 31% (0.09 eV), or 26% in PBEsol.", "Against 26 measured adsorption energies of metal atoms, nearly all on metals, r²SCAN+rVV10's median error is 26% (0.53 eV; always guessing the measured median gives 15%), and it binds too strongly in 21. That misses our mark of 10%.", "A harder search from other starts, begun on another potential, was made for 19 random cases of this sort (4 slower ones, on the less symmetric faces above all, had not ended, and may do worse). It changed 1 of 18 barriers by over 0.03 eV (+0.12 eV), and 3 more had a value in only one of the searches. Rearranged structures are only met by chance, and it met one over 0.1 eV below the usual search's lowest in 4 of those cases. In one its lowest site was 0.1 eV (3%) lower.", "Thicker or wider slabs of this sort weren't tried with an adatom."], "meanings": "An adsorption energy is from the clean slab and the free atom, and is negative where the atom binds. A barrier for hopping is the highest saddle on the lowest route that was found from the adatom's lowest site to a copy of it, less that site's energy. A structure counts as rearranged, and not as a site, if an atom of the slab has left its place, or if the adatom lies over 2 Å below where it would touch the slab from above (by covalent radii).", "energies_eV": {"barrier for hopping, in the easiest direction": {"r²SCAN+rVV10": 1.15, "rev-vdW-DF2": 1.376, "RPBE": 1.261}, "adsorption energy": {"r²SCAN+rVV10": -5.251, "rev-vdW-DF2": -5.959, "RPBE": -5.132}}, "agreement_between_methods": ["The barrier for hopping spans 0.226 eV among these 3 methods, or 18% of their mean size.", "The adsorption energy spans 0.827 eV among these 3 methods, or 15% of their mean size.", "They agree on the sign of each energy that more than one of them gives."], "rates_per_second": {"about": "At 25, 100, 250 and 400 °C, for crossing one copy of that saddle from the site that its barrier counts from, by transition-state theory with no tunnelling or recrossing. Every method takes r²SCAN+rVV10's prefactors, which treat the adatom alone, on a held slab, as a quantum harmonic oscillator. The prefactors haven't been checked against measurements, and an error of 0.1 eV in a barrier changes a rate 49-fold at 25 °C and 5.6-fold at 400 °C.", "hopping, in the easiest direction": {"prefactor": "1.2e13, 1.2e13, 1.1e13, 1.1e13 (from vibrations of 8.6, 9.3 and 9.3 THz at the site, and 7.9 and 8.6 THz across the saddle)", "r²SCAN+rVV10": "4.5e-7, 3.5e-3, 9.5e1, 2.8e4", "rev-vdW-DF2": "6.8e-11, 3.1e-6, 6.3e-1, 5.6e2", "RPBE": "6.0e-9, 1.1e-4, 8.1e0, 4.1e3", "fastest_over_slowest": "6.6e3, 1.1e3, 1.5e2, 49"}}, "routes_in_r²SCAN+rVV10": {"barrier for hopping, in the easiest direction": "Routes of this height span the whole plane. On the corrected potential one of them has 2 moves, of 1.7 and 1.7 Å, and advances by (2.6, -1.5) Å."}, "sites_and_saddles_in_r²SCAN+rVV10": {"lowest site": {"nearest_neighbours_A": "3 O at 1.90, 3 Ti at 2.75", "height_over_the_clean_slab's_outermost_atom_A": 1.06, "most_displaced_atom_of_the_slab": "O, by 0.20 Å", "adatom's_Bader_charge_e": 1.64, "adatom's_Hirshfeld_moment_muB": 0.93, "cell's_moment_muB": 0.83, "change_in_the_work_function_eV": -1.4, "atoms_around_the_adatom_A": "Ti 0.00 0.00 0.00; O 0.85 -1.47 -0.86; O 0.85 1.47 -0.86; O -1.70 0.00 -0.86; Ti 1.78 0.00 -2.10; Ti -0.89 1.54 -2.10; Ti -0.89 -1.54 -2.10; N 0.00 0.00 -3.24; O -1.72 2.98 -1.04; O 3.44 0.00 -1.04; O -1.72 -2.98 -1.04; Ti 1.70 -2.94 -1.98; Ti -3.40 0.00 -1.98; Ti 1.70 2.94 -1.98"}, "saddle of the hop": {"energy_over_the_lowest_site_eV": 1.15, "nearest_neighbours_A": "2 O at 1.90, 1 Ti at 2.60", "height_over_the_clean_slab's_outermost_atom_A": 1.34, "most_displaced_atom_of_the_slab": "Ti, by 0.23 Å", "adatom's_Bader_charge_e": 1.47, "adatom's_Hirshfeld_moment_muB": 1.65, "cell's_moment_muB": 1.74, "change_in_the_work_function_eV": -1.51, "adatom's_rough_share_of_the_motion_along_the_path": 0.88, "atoms_around_the_adatom_A": "Ti 0.00 0.00 0.00; O -1.23 -0.84 -1.18; O 1.34 0.65 -1.18; Ti -0.38 0.66 -2.49; O -1.18 2.04 -1.26; O 1.32 -2.28 -1.27; Ti -0.37 -2.40 -2.32; Ti 2.26 -0.88 -2.32; N 0.50 -0.87 -3.53; Ti -2.97 -0.87 -2.29; Ti 2.24 2.14 -2.29; O -3.79 0.63 -1.31; O 1.35 3.60 -1.31; N -2.12 0.64 -3.53; N 0.51 2.15 -3.53"}, "other site 1": {"energy_over_the_lowest_site_eV": 0.638, "nearest_neighbours_A": "3 O at 1.88, 1 Ti at 2.31", "height_over_the_clean_slab's_outermost_atom_A": 1.12, "most_displaced_atom_of_the_slab": "Ti, by 0.27 Å", "adatom's_Bader_charge_e": 1.72, "adatom's_Hirshfeld_moment_muB": 0.34, "cell's_moment_muB": 0.38, "change_in_the_work_function_eV": -1.59, "atoms_around_the_adatom_A": "Ti 0.00 0.00 0.00; O 1.65 0.00 -0.91; O -0.82 -1.43 -0.91; O -0.83 1.43 -0.91; Ti 0.00 0.00 -2.31; O 1.71 -2.95 -1.09; O 1.71 2.95 -1.09; O -3.41 0.00 -1.09; Ti 2.62 -1.51 -2.07; Ti 2.62 1.51 -2.07; Ti -0.01 -3.03 -2.07; Ti -0.01 3.03 -2.07; Ti -2.62 -1.52 -2.07; Ti -2.62 1.52 -2.07; N 0.88 -1.52 -3.32; N 0.88 1.52 -3.32; N -1.75 0.00 -3.32"}}, "clean_surface": {"work_function_eV": {"r²SCAN+rVV10": 5.64, "rev-vdW-DF2": 5.91, "RPBE": 5.61}, "top_layer's_d_band_centre_from_the_Fermi_level_eV": {"r²SCAN+rVV10": {"Ti": 0.68}}}, "free_atom": {"moment_muB": {"r²SCAN+rVV10": 4.0, "rev-vdW-DF2": 3.5, "RPBE": 3.7}, "note": "Each is that method's lowest state, while the real atom has 2 unpaired electrons (by ASE's table)."}, "run_times": ["r²SCAN+rVV10 relaxation of a clean slab (108 atoms): 578 s on 16 vCPUs (AMD EPYC).", "search for sites and paths on the learned potential PET-MAD-S v1.6.0 (109 atoms): 110 s on 8 vCPUs (Intel Xeon).", "r²SCAN+rVV10 single points that steer the search in the DFT code, 3 runs (109 atoms): 230 to 609 s each on 16 vCPUs (AMD EPYC, Intel Xeon, Intel Xeon Platinum 8488C).", "search for sites and paths on the learned potential PET-MAD-S v1.6.0, corrected to the DFT points so far, 2 runs (109 atoms): 179 to 231 s each on 8 vCPUs (AMD EPYC).", "r²SCAN+rVV10 points that settle a minimum, and its search for lower states, in the DFT code, 2 runs (109 atoms): 1,286 to 3,182 s each on 16 vCPUs (Intel Xeon 6975P-C, Intel Xeon Platinum 8175M).", "r²SCAN+rVV10 points that settle a saddle, and its search for lower states, in the DFT code (109 atoms): 1,202 s on 16 vCPUs (AMD EPYC).", "r²SCAN+rVV10 single point of a clean slab, with the search for lower states, in the DFT code (108 atoms): 621 s on 16 vCPUs (AMD EPYC).", "r²SCAN+rVV10 states of a free atom in the DFT code (1 atoms): 54 s on 8 vCPUs (AMD EPYC).", "r²SCAN+rVV10 single points for the adatom's vibrations in the DFT code, 2 runs (109 atoms): 1,305 to 1,702 s each on 16 vCPUs (AMD EPYC 9755).", "rev-vdW-DF2 relaxation of a clean slab, 2 runs (108 atoms): 31 to 286 s each on 16 vCPUs (AMD EPYC).", "rev-vdW-DF2 single point of a clean slab, with the search for lower states, in the DFT code (108 atoms): 261 s on 16 vCPUs (AMD EPYC).", "rev-vdW-DF2 states of a free atom in the DFT code (1 atoms): 124 s on 8 vCPUs (AMD EPYC).", "rev-vdW-DF2 points that settle a minimum, and its search for lower states, in the DFT code (109 atoms): 937 s on 16 vCPUs (Intel Xeon).", "rev-vdW-DF2 points that settle a saddle, and its search for lower states, in the DFT code (109 atoms): 824 s on 16 vCPUs (Intel Xeon 6975P-C).", "RPBE relaxation of a clean slab, 2 runs (108 atoms): 24 to 261 s each on 16 vCPUs (AMD EPYC).", "RPBE single point of a clean slab, with the search for lower states, in the DFT code (108 atoms): 226 s on 16 vCPUs (AMD EPYC).", "RPBE states of a free atom in the DFT code (1 atoms): 61 s on 8 vCPUs (AMD EPYC).", "RPBE points that settle a minimum, and its search for lower states, in the DFT code (109 atoms): 470 s on 16 vCPUs (AMD EPYC).", "RPBE points that settle a saddle, and its search for lower states, in the DFT code (109 atoms): 730 s on 16 vCPUs (AMD EPYC)."]}